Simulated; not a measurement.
{"formula": "Pd5GaSi", "space_group": "P4/mmm", "property": "electric field gradients and quadrupole couplings", "method": {"name": "r²SCAN", "program": "our DFT code", "known_error": "In our tests on 74 crystals, 83 quadrupole couplings of various elements lay typically 10% from the measured ones, and within 25% four times in five, though small ones can be far off."}, "notes": ["The gradients are for atoms at rest. Vzz is the tensor's principal value of largest size. A coupling is the size of eQVzz/h, for the isotope's tabulated quadrupole moment Q (Stone, IAEA, INDC(NDS)-0833, 2021). A site's number counts its element's sites in the structure's order."], "caution": "Some of these results are doubtful; see the notes after them.", "values": {"sites": {"Pd1": {"Vzz_1e21_V_per_m2": -6.29, "asymmetry": 0.0, "isotope": "105Pd", "quadrupole_coupling_size_MHz": 100, "highest_NQR_line_MHz": 30.1}, "Pd2": {"Vzz_1e21_V_per_m2": -3.1, "asymmetry": 0.44, "isotope": "105Pd", "quadrupole_coupling_size_MHz": 49.5, "highest_NQR_line_MHz": 14.4}, "Ga": {"Vzz_1e21_V_per_m2": -0.99, "asymmetry": 0.0, "Vzz_axis": "along c", "isotope": "69Ga", "quadrupole_coupling_size_MHz": 4.09, "highest_NQR_line_MHz": 2.04}, "Si": {"Vzz_1e21_V_per_m2": -0.38, "asymmetry": 0.0}}}, "structure": {"cell": {"a": 3.936, "c": 6.736}, "sites": [["Pd", "1a", 0, 0, 0], ["Pd", "4i", 0, 0.5, 0.2878], ["Ga", "1c", 0.5, 0.5, 0], ["Si", "1b", 0, 0, 0.5]], "relaxed_in": "r²SCAN", "starting_structure": "a calculated one from the Alexandria database"}, "ground_state": {"method": "r²SCAN", "program": "our DFT code", "energy_above_hull_meV_per_atom": 35, "magnetic_order": "none"}, "notes_on_the_results": {"notes": ["At Ga, a coarser mesh of k-points changes the gradient by 7%.", "By Löwdin's projections, Ga's p orbital along the axis of Vzz holds 0.74 electrons, and the two across it 0.68 each on average. These counts move charge from anions to cations, so they compare only between sites with like neighbours, and to about 0.03 electron. In our tests an imbalance of under 0.2 electron followed the gradient poorly.", "The gradient at Pd1 and Pd2 is what is left of large parts that cancel. In our repeats of gradients over 0.3 × 10²¹ V/m² that passed our other checks, our DFT code's and VASP's sizes differed by over a quarter at 3 of 36 sites of Pd and 12 of 55 of Pt.", "At Pd1, Pd2 and Si, a coarser mesh of k-points may change the gradient by up to a quarter, or by 0.04 × 10²¹ V/m² where it is small."]}, "run_times": {"this_property": ["Our DFT code, r²SCAN single point with electric field gradients (7 atoms, 3,872 k-points): 13 s on 16 vCPUs (AMD EPYC).", "Our DFT code, r²SCAN single point with electric field gradients (7 atoms, 1,728 k-points): 12 s on 4 vCPUs (AMD EPYC).", "Our DFT code, r²SCAN single point (7 atoms, 810 k-points): 9 s on 4 vCPUs (AMD EPYC).", "Together these used 4.9 vCPU-minutes."]}}